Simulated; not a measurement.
{"formula": "Ba3SrTa2O9", "space_group": "P6_3/mmc", "property": "dielectric response", "method": {"name": "r²SCAN perturbation theory, at 0 K", "program": "dft", "known_error": "In our tests against measurements, in r²SCAN, electronic permittivities under 5, in transition metals' compounds, were typically 10% off (4 crystals)."}, "notes": ["The indices and the reflectance, at normal incidence, hold well below the gap and above the vibrations, and the polarisability is by Clausius and Mossotti's relation. A single permittivity is a mean over directions, and the single index and the reflectance follow from the mean electronic permittivity. The principal indices are listed lowest first, and the birefringence is their spread.", "Tensors have x along a and y in the plane of a and b, and a Born tensor is that of the atom at its site's listed position, with a row for each direction of the field. An element's sites are numbered in the structure's order.", "The listed frequencies are harmonic, at Γ and transverse, with each degenerate set given once, and a negative one is imaginary. Stability away from Γ wasn't calculated.", "The values leave out spin–orbit coupling.", "The remaining notes are on the crystal's structure and ground state.", "A real form can lie above another if it is made at high pressure or temperature. DFT can also misrank two forms, as r²SCAN puts rutile above anatase, and hcp Co above bcc.", "In a wide-gap oxide of Ti, V, Nb, Ta, Mo or W, the gap in r²SCAN is typically 0 to 15% below the measured edge of absorption, by our tests."], "structure": {"cell": {"a": 6.025, "c": 15.852}, "sites": [["Ba", "2b", 0, 0, 0.25], ["Ba", "4f", "1/3", "2/3", 0.1237], ["Sr", "2a", 0, 0, 0], ["Ta", "4f", "1/3", "2/3", 0.6564], ["O", "6h", 0.5178, 0.0356, 0.25], ["O", "12k", 0.1731, 0.3462, 0.6021]], "relaxed_in": "r²SCAN", "starting_structure": "a calculated one from the Materials Project"}, "values": {"static_permittivity": null, "electronic_permittivity": 3.7, "ionic_permittivity": null, "refractive_index": 1.92, "principal_refractive_indices": [1.867, 1.95, 1.95], "birefringence": 0.083, "reflectance_below_the_gap": 0.1, "electronic_polarisability_Å3_per_formula_unit": 28.2, "static_permittivity_tensor": null, "electronic_permittivity_tensor": [[3.8, 0, 0], [0, 3.8, 0], [0, 0, 3.49]], "born_charges_e": [{"site": "Ba1", "mean": 2.63, "tensor": [[2.96, 0, 0], [0, 2.96, 0], [0, 0, 1.98]]}, {"site": "Ba2", "mean": 2.75, "tensor": [[2.97, 0, 0], [0, 2.97, 0], [0, 0, 2.31]]}, {"site": "Sr", "mean": 3.07, "tensor": [[2.69, 0, 0], [0, 2.69, 0], [0, 0, 3.82]]}, {"site": "Ta", "mean": 4.96, "tensor": [[5.18, 0, 0], [0, 5.18, 0], [0, 0, 4.52]]}, {"site": "O1", "mean": -2.43, "tensor": [[-1.7, 0, 0], [0, -3.15, 0], [0, 0, -2.44]]}, {"site": "O2", "mean": -2.3, "tensor": [[-1.63, 0, 0], [0, -3.26, -0.92], [0, -1.0, -2.02]]}], "infrared_active_frequencies_cm-1": [70, 74, 88, 90, 141, 178, 207, 277, 289, 294, 424, 509, 679, 803], "permittivity_that_each_adds": null, "other_optical_frequencies_cm-1": [-121, -113, -78, -69, -63, -32, 34, 48, 51, 68, 68, 90, 92, 96, 101, 105, 124, 152, 154, 161, 188, 192, 193, 212, 244, 277, 289, 292, 293, 354, 367, 375, 424, 443, 443, 544, 544, 594, 678, 685, 685, 842, 843, 851], "highest_polar_longitudinal_frequency_cm-1": 833}, "ground_state": {"method": "r²SCAN", "program": "dft", "energy_above_hull_meV_per_atom": 15, "magnetic_order": "none"}, "notes_on_the_results": {"notes": ["The static permittivity is too unsure to count as a result. A vibration at Γ is imaginary, at 121i cm⁻¹, so in r²SCAN the crystal would distort, unless zero-point motion or heat holds it. The ions' response holds only at a minimum. Moving the atoms along the vibration at 121i cm⁻¹ would lower the space group to P6_3/m. As calculated, the static permittivity would be 42.6 in the plane of a and b and 13.0 along c, with a mean of 32.7.", "The lowest optical vibration's kinetic energy is 100% O, and the highest one's 98% O.", "By site, the lowest vibration's kinetic energy is 86% O2 and 14% O1.", "The structure's symmetry forbids piezoelectricity.", "The remaining notes are on the crystal's structure and ground state.", "The crystal lies 15 meV per atom above another structure of this formula, a measured one (COD 2020162) in space group P6_3/m."]}, "run_times": {"this_property": ["r²SCAN DFPT Γ-point phonons, permittivity and Born charges with their ground state (30 atoms, 32 k-points, further k-points of its own for the field's response): 1.9 min on 16 vCPUs (AMD EPYC)."]}}